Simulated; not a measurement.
{"formula": "Ba3Gd2IrO9", "space_group": "P-3m1", "property": "electric field gradients and quadrupole couplings", "method": {"name": "r²SCAN", "program": "dft", "known_error": "These runs use the DFT code's usual PAW data, as the ground state did."}, "notes": ["The gradients are for atoms at rest. Vzz is the tensor's principal value of largest size. A coupling is the size of eQVzz/h, for the isotope's tabulated quadrupole moment Q (Stone, IAEA, INDC(NDS)-0833, 2021). A site's number counts its element's sites in the structure's order.", "Spin–orbit coupling is left out, which can move the gradients at and beside Gd and Ir. In our tests it moved some heavy elements' by next to nothing, and Bi's in Bi₂Se₃ by over half.", "The gradient at Gd is less sure than the known error says: in our tests on three metals, Gd's was 0.4 to 1.6 times the measured one.", "The gradients are those of the magnetic state, whose order, uneven filling of the orbitals or slight distortion can give a site a gradient or an asymmetry that the structure's symmetry forbids. Where it makes a site's atoms differ, the largest is given. An NQR line leaves out the hyperfine field of that order, which would split it.", "The gradient at Ir depends on how its open d shell is filled, which spin–orbit coupling, left out here, can change. In our tests on four salts of Fe with nearly degenerate d orbitals, the splittings were mostly 1.6 to 3 times too large.", "The remaining notes are on the crystal's structure and ground state.", "The magnetic orders were compared without spin–orbit coupling, which is strong on Ir, and can change which is lowest.", "r²SCAN can choose the wrong magnetic order, or give one to a crystal that really has none."], "caution": "The crystal's structure or ground state is in some doubt; see the notes after the results.", "structure": {"cell": {"a": 6.082, "c": 7.393}, "sites": [["Ba", "1a", 0, 0, 0], ["Ba", "2d", "1/3", "2/3", 0.3169], ["Gd", "2d", "1/3", "2/3", 0.8251], ["Ir", "1b", 0, 0, 0.5], ["O", "3e", 0.5, 0, 0], ["O", "6i", 0.1506, 0.8494, 0.649]], "relaxed_in": "r²SCAN", "starting_structure": "a guess, made by putting other elements into another crystal's structure, and relaxing or resizing it with learned potentials"}, "values": {"sites": {"Ba1": {"Vzz_1e21_V_per_m2": 2.68, "asymmetry": 0.0, "isotope": "137Ba", "quadrupole_coupling_size_MHz": 15.3, "highest_NQR_line_MHz": 7.65}, "Ba2": {"Vzz_1e21_V_per_m2": -2.24, "asymmetry": 0.0, "isotope": "137Ba", "quadrupole_coupling_size_MHz": 12.8, "highest_NQR_line_MHz": 6.38}, "Gd": {"Vzz_1e21_V_per_m2": -0.42, "asymmetry": 0.0, "isotope": "155Gd", "quadrupole_coupling_size_MHz": 12.9, "highest_NQR_line_MHz": 6.44}, "Ir": {"Vzz_1e21_V_per_m2": 1.52, "asymmetry": 0.0, "Vzz_axis": "along c", "isotope": "191Ir", "quadrupole_coupling_size_MHz": 30.0, "highest_NQR_line_MHz": 15.0}, "O1": {"Vzz_1e21_V_per_m2": -3.48, "asymmetry": 0.04, "isotope": "17O", "quadrupole_coupling_size_MHz": 2.15, "highest_NQR_line_MHz": 0.646}, "O2": {"Vzz_1e21_V_per_m2": 6.43, "asymmetry": 0.01, "isotope": "17O", "quadrupole_coupling_size_MHz": 3.98, "highest_NQR_line_MHz": 1.19}}}, "ground_state": {"method": "r²SCAN", "program": "dft", "energy_above_hull_meV_per_atom": 2, "magnetic_order": "ferrimagnetic"}, "notes_on_the_results": {"notes": ["By Löwdin's projections in the DFT code, Ir's d orbitals hold 6.52 electrons, and dxy + dx²−y² − (dxz + dyz)/2 − dz² is −0.01, with z along the axis of Vzz. These counts move charge from anions to cations, so they compare only between sites with like neighbours, and to about 0.03 electron. A positive imbalance makes Vzz more positive, but uneven p orbitals, which aren't counted, often outweigh it.", "The gradient at Ir is less sure than the known error says.", "The remaining notes are on the crystal's structure and ground state.", "Without a U, the gap in r²SCAN of a compound with moments on an open d shell can be several times too narrow."]}, "run_times": {"this_property": ["r²SCAN single point with electric field gradients (15 atoms, 144 k-points, spin-polarised): 49 s on 4 vCPUs (Intel Xeon).", "r²SCAN single point (15 atoms, 144 k-points, spin-polarised): 2.3 min on 4 vCPUs (Intel Xeon).", "Together these used 13 vCPU-minutes."]}}